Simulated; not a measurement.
{"formula": "Au3In", "space_group": "Pmmn", "property": "plasma frequency and Fermi velocity", "method": {"name": "r²SCAN", "program": "The DFT code and BoltzTraP2 26.3.1", "known_error": "In our tests on 28 metals, its plasma frequencies missed the measured ones by 13% in the median and were mostly too high, most of all in the magnets Fe and FeSn, at 1.7 and 2.6 times the measured."}, "notes": ["BoltzTraP2 interpolated the bands from 588 irreducible k-points. The sums over the Fermi surface are at 300 K, without spin–orbit coupling. The plasma frequency is Drude's, unscreened. All electrons are taken to have one mean free path λ, which isn't calculated. Correlations that make electrons heavier are left out."], "caution": "The crystal's structure or ground state is in some doubt; see the notes after the results.", "structure": {"origin_choice": 2, "cell": {"a": 4.729, "b": 6.001, "c": 5.186}, "sites": [["Au", "2a", 0.25, 0.25, 0.1626], ["Au", "4e", 0.25, 0.0017, 0.6658], ["In", "2b", 0.25, 0.75, 0.1702]], "relaxed_in": "r²SCAN", "starting_structure": "a measured one from the Crystallography Open Database"}, "values": {"plasma_frequency_eV": 8.12, "rms_fermi_velocity_1e5_m_per_s": 12.7, "resistivity_times_mean_free_path_1e-16_ohm_m2": 9.82, "lowest_plasma_frequency_eV": 7.61, "highest_plasma_frequency_eV": 8.86, "resistivity_times_mean_free_path_along_best_axis_1e-16_ohm_m2": 8.5, "resistivity_times_mean_free_path_along_worst_axis_1e-16_ohm_m2": 10.9}, "ground_state": {"method": "r²SCAN", "program": "dft", "energy_above_hull_meV_per_atom": 1, "magnetic_order": "none"}, "notes_on_the_results": {"notes": ["The plasma frequency is 8.86 eV along a, 7.82 along b and 7.61 along c, with a root mean square of 8.12.", "The resistivity times λ is 8.50 × 10⁻¹⁶ Ω m² along a, 10.4 along b and 10.9 along c, with a harmonic mean of 9.82.", "The remaining notes are on the crystal's structure and ground state.", "Learned potentials relaxed some other structures of this formula and put them higher, and DFT didn't calculate them, so one may still be lower."]}, "run_times": {"this_property": ["r²SCAN single point with band energies (8 atoms, 300 k-points, bands at 100 k-points): 17 s on 4 vCPUs (AMD EPYC).", "r²SCAN single point with band energies, 4 runs (8 atoms, 300 k-points): from 14 s (bands at 250 k-points) to 29 s (bands at 588 k-points) on 16 vCPUs, summing to 78 s.", "BoltzTraP2, band interpolation and Boltzmann transport, 3 runs (8 atoms, 4 bands): from 8 s (100 irreducible k-points) to 10 s (588 irreducible k-points) on 4 vCPUs (AMD EPYC), summing to 26 s.", "Together these used 24 vCPU-minutes."]}}